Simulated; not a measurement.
{"formula": "Sc2Si2O7", "space_group": "Fd-3m", "property": "point defect", "of": {"defect": "Al on Si's site"}, "method": {"name": "HSE06 supercell at one k-point, with the atoms held where r²SCAN left them after a search in PBEsol, and corrected for its size", "program": "VASP 6.6.1, with our DFT code for the band gap and the permittivities, and pydefect 0.10.1 for the correction", "known_error": "Only two deep acceptors' levels were checked, which were 0.06 and 0.13 eV deeper than measured; it binds localised holes less deeply than our study in r²SCAN, by up to 2 eV in the widest gaps."}, "notes": ["Charges from +1 to −1 were calculated, in a supercell of 88 atoms whose images lie 9.3 Å apart. There, at one mean-value k-point, away from Γ, VASP relaxed nine defect structures with PBEsol, and then, with r²SCAN, the best at each charge that the defect held. A relaxation stops, often at its first step in the second functional, once it is predicted to gain under 4 meV more in the first or 8 meV in the second, and that gain is counted. One that runs out of steps may have up to 50 meV left. The size correction (after Kumagai and Oba) uses a static permittivity of 23.", "This Al has no valence electron left to give once the defect's charge is −1, so at +1 the further holes are on the host's atoms. Only the nearest neighbours are listed, so longer bonds may be left out.", "The remaining notes are on the crystal's structure and ground state.", "The measured crystal that matches it was made under high pressure, and may be only metastable at normal pressure.", "A real form can lie above another if it is made at high pressure or temperature. DFT can also misrank two forms, as r²SCAN puts rutile above anatase, and hcp Co above bcc.", "The gap in r²SCAN is typically 20 to 30% too narrow, by our tests."], "caution": "Some of these results are doubtful; see the notes after them.", "values": {"host_band_gap_eV": 5.67, "stable_charges": null, "transition_levels": [{"charges": "+1/0", "above_valence_band_eV": null, "below_conduction_band_eV": null}, {"charges": "0/-1", "above_valence_band_eV": null, "below_conduction_band_eV": null}]}, "structure": {"origin_choice": 2, "cell": {"a": 9.286}, "sites": [["Sc", "16c", 0, 0, 0], ["Si", "16d", 0.5, 0.5, 0.5], ["O", "8a", 0.125, 0.125, 0.125], ["O", "48f", 0.4261, 0.125, 0.125]], "relaxed_in": "r²SCAN", "starting_structure": "a measured one from the Crystallography Open Database"}, "ground_state": {"method": "r²SCAN", "program": "our DFT code", "energy_above_hull_meV_per_atom": 68, "magnetic_order": "none"}, "notes_on_the_results": {"notes": ["VASP then ran HSE06 on three of the defect's structures and on the perfect cell, with the atoms held. Those are the states that were stable in r²SCAN or might become so, and the hybrid hasn't tested any other charge. The valence-band top is the perfect cell's highest level, moved by r²SCAN's step from its k-point to the true top, and the gap of 5.7 eV is HSE06's by our DFT code.", "As the Fermi level rises through the gap, the defect's charge seems to go from +1 to 0, then −1. (+1/0) isn't settled: at a charge of 0, the study in r²SCAN, with self-interaction taken out, traps its hole, and the hybrid binds it less than that study does, and by under 0.6 eV if at all, on a structure from that study. The charge of +1 may not be stable at all, since the state at a charge of 0 may lie lower. (0/−1) isn't settled: at a charge of 0, the study in r²SCAN, with self-interaction taken out, traps its hole, and the hybrid binds it less than that study does, and by under 0.6 eV if at all, on a structure from that study. Whatever that state's energy, the charges +1 and −1 cross 0.30 eV above the valence-band top and 5.37 eV below the conduction-band bottom, so the acceptor level is at least that deep.", "Counting from the valence-band top, the study from r²SCAN's energies, in the same gap, has (0/−1) at 0.81 eV. That study's energy at a charge of 0 isn't plain r²SCAN's, whose self-interaction tends to spread a carrier. The trapped hole's energy is taken from its orbital, as calculated in the same structure without that carrier.", "At a charge of −1, it has 6 O at 1.85 Å, where Si had 6 O at 1.78 Å. At a charge of +1, it has 6 O at 1.76 to 1.88 Å, where Si had 6 O at 1.78 Å, and two O have formed a bond of 1.57 Å.", "At a charge of +1, HSE06 leaves a force of 1.2 eV/Å, net of any in the perfect cell, on an atom, so that state might gain up to some tenths of an eV by relaxing. With self-interaction taken out, the study in r²SCAN traps a hole 0.81 eV from the valence-band top, at a charge of 0. Methods can differ by half an eV or more on such a carrier, even on one structure.", "These further numbers aren't settled. A state at a charge of 0 isn't counted, since a carrier is bound less than in r²SCAN with its self-interaction taken out. If it is counted, then by HSE06's own states, at +1, 0 and −1, (+1/0) lies 0.18 eV above the valence-band top, and (0/−1) lies 0.42 eV above the valence-band top.", "No starting structure put a second hole into the first one's distortion, so a state with two may lie lower than any here, which would deepen its level or add one.", "HSE06 often makes so wide a gap too narrow, by a few tenths of an eV or, in the widest, by over 2 eV, so levels may lie further from one edge or both than is given, and one just inside the true gap may be missed.", "The remaining notes are on the crystal's structure and ground state.", "The crystal lies 68 meV per atom above another structure of this formula, a measured one (COD 1528085) in space group C2/m."]}, "run_times": {"this_property": ["Our DFT code, r²SCAN single point (22 atoms, 4×4×4 k-mesh): 7 s on 4 vCPUs (AMD EPYC).", "Our DFT code, HSE06 single point with band energies (22 atoms, 3×3×3 k-mesh, bands at 3 k-points): 28 s on 16 vCPUs (AMD EPYC).", "Our DFT code, r²SCAN single point with band energies (22 atoms, 5×5×5 k-mesh, bands at 4 k-points): 4 s on 4 vCPUs (Intel Xeon 6975P-C).", "Our DFT code, r²SCAN DFPT Γ-point phonons, permittivity and Born charges with their ground state (22 atoms, 4×4×4 k-mesh, further k-points of its own for the field's response): 33 s on 16 vCPUs (AMD EPYC).", "pydefect, finite-size charge corrections, 14 runs: 2 to 5 s each on 4 vCPUs (AMD EPYC), summing to 46 s.", "Its runs, timed or not, include those on the perfect crystal, and the semilocal search for the defect's structures."]}}